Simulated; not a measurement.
{"formula": "K5HCl4", "space_group": "R-3m", "property": "spin–orbit splittings at the band edges", "method": {"name": "r²SCAN with spin–orbit coupling", "program": "dft", "known_error": "In our tests on 11 semiconductors with no atom heavier than tellurium, r²SCAN's split-off energies were typically 5% under the measured ones (in Carrier and Wei, arXiv:cond-mat/0403409), while its gaps are usually too narrow, and its spin splittings have had only one test against measurement (Sakano et al., arXiv:1205.3005)."}, "notes": ["The bands, and so the gap, were made self-consistent with spin–orbit coupling, with no atom moved.", "The crystal has an inversion, which with time reversal keeps every level twofold, so no band's spins are split.", "Coordinates of k are in the reciprocal axes of the conventional cell.", "The remaining notes are on the crystal's structure and ground state.", "The gap in r²SCAN+rVV10 is typically 20 to 30% too narrow, by our tests."], "structure": {"cell": {"a": 4.334, "c": 53.247}, "sites": [["K", "3a", 0, 0, 0], ["K", "6c", 0, 0, 0.1955], ["K", "6c", 0, 0, 0.4023], ["H", "3b", 0, 0, 0.5], ["Cl", "6c", 0, 0, 0.1034], ["Cl", "6c", 0, 0, 0.2989]], "relaxed_in": "r²SCAN+rVV10", "starting_structure": "a calculated one from the Alexandria database"}, "values": {"r²SCAN_gap_without_the_coupling_eV": 4.13, "r²SCAN_gap_with_the_coupling_eV": 4.13, "valence_top_at": "near k = (0.33, 0.33, 0)", "conduction_bottom_at": "zone-boundary point k = (0, 0, 1.5)", "valence_spin_splitting_meV": 0, "valence_spin_splitting_coefficient_α_eV_Å": 0, "conduction_spin_splitting_meV": 0, "conduction_spin_splitting_coefficient_α_eV_Å": 0}, "ground_state": {"method": "r²SCAN+rVV10", "program": "dft", "energy_above_hull_meV_per_atom": 8, "magnetic_order": "none"}, "notes_on_the_results": {"notes": ["Without the coupling, neither edge is a threefold level that lies clear of the other bands, so no split-off energy is given."]}, "run_times": {"this_property": ["r²SCAN single point, 2 runs (10 atoms): 7 s (49 k-points) and 11 s (169 k-points) on 4 vCPUs (Intel Xeon).", "r²SCAN single point with band energies, 3 runs (10 atoms, 49 k-points): from 7 s (bands at 8 k-points) to 12 s (bands at 30 k-points) on 4 vCPUs (Intel Xeon), summing to 29 s.", "r²SCAN+SOC single point with band energies (10 atoms, 49 k-points, with a search for the band edges over many further k-points): 9 s on 16 vCPUs (AMD EPYC).", "Together these used 5.5 vCPU-minutes."]}}